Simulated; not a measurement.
{"formula": "RaLaZnAmO5", "space_group": "Fmmm", "property": "Bader charges", "method": {"name": "r²SCAN, with Bader's analysis of the density", "program": "our DFT code", "known_error": "In our tests on over 100 crystals, our DFT code's and VASP's mean charges of an element differed by 0.01 e in the median, and by about 0.3 e at most, in perchlorates, where our DFT code's match a calculation with all the electrons."}, "notes": ["A Bader charge is not an oxidation state: in a salt it's usually smaller, and in an alloy it also counts how the atoms share the space.", "Our own script averages the atoms' charges, and gives any maximum of the density on a bond between two like atoms of a non-metal or metalloid to those atoms.", "The values leave out spin–orbit coupling.", "The remaining notes are on the crystal's structure and ground state.", "Nearly all the compounds of Am and Ra from which the hull is built are copies of like elements' compounds, so a missing competing phase is likelier than usual.", "A partly filled 5f shell has several states in r²SCAN, and a calculation can end in one that is up to 0.1 eV per atom above the lowest, with another gap and another ranking of the magnetic orders. In our tests against measurement, r²SCAN bound trivalent americium too weakly, by about 0.8 eV for each Am atom, and tetravalent by 0.4. So it can make americium divalent where it really isn't.", "The ground state's moments on americium are the spins alone, without the orbital moments that spin–orbit coupling brings. In trivalent americium, the usual kind, the orbital moment cancels the spin, so americium may really have no moment.", "r²SCAN puts the filled 5f levels of americium too high and the empty ones too low, so the real gap may be much wider than r²SCAN's, as it was by 1.5 to 2 eV in our tests of three dioxides.", "The ground state's two gaps alone don't show whether spin–orbit coupling has inverted the bands.", "With spin–orbit coupling a gap in r²SCAN is usually too narrow, unless the bands are inverted, so it needn't be nearer the real one than the gap without.", "r²SCAN can choose the wrong magnetic order, or give one to a crystal that really has none."], "caution": "The crystal's structure or ground state is in some doubt; see the notes after the results.", "values": {"mean_charges_e": {"Ra": 1.58, "La": 2.07, "Zn": 1.2, "Am": 2.02, "O": -1.37}, "mean_basin_volumes_Å3": {"Ra": 25.2, "La": 17.4, "Zn": 10.7, "Am": 17.2, "O": 13.4}}, "structure": {"cell": {"a": 9.662, "b": 9.762, "c": 11.677}, "sites": [["Ra", "8f", 0.25, 0.25, 0.25], ["La", "8h", 0, 0.1766, 0], ["Zn", "8i", 0, 0, 0.2492], ["Am", "8g", 0.3241, 0, 0], ["O", "8e", 0.25, 0.25, 0], ["O", "16m", 0, 0.141, 0.3679], ["O", "16n", 0.1457, 0, 0.1304]], "relaxed_in": "r²SCAN", "starting_structure": "a guess, made by putting other elements into another crystal's structure, with its cell estimated from like compounds, by learned potentials and a fit to DFT's volumes"}, "ground_state": {"method": "r²SCAN", "program": "our DFT code", "energy_above_hull_meV_per_atom": 29, "magnetic_order": "ferromagnetic", "kind_of_order_is_decided_in_this_method": false}, "notes_on_the_results": {"notes": ["The remaining notes are on the crystal's structure and ground state.", "The magnetic order is undecided, since the lowest states are too close to rank with confidence.", "The gap depends on the order: in r²SCAN and on the same k-points, another state, with opposed spins and no net moment, has a gap that is 0.11 eV wider.", "A distortion to a lower symmetry shifts atoms by up to 0.04 Å, which is averaged out in the structure that is given."]}, "run_times": {"this_property": ["Our DFT code, r²SCAN single point with Bader charges (36 atoms, 64 k-points, spin-polarised): 2.9 min on 16 vCPUs (Intel Xeon)."]}}